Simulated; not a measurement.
{"formula": "Cu2V2O7", "space_group": "P-1", "property": "surface energy and band edges", "of": {"face": "(0 0 1)", "termination": "Cu, with O at 1.05 Å beneath it as cut"}, "method": {"name": "r²SCAN on a slab, with HSE06 for the band edges that are marked so", "program": "dft", "known_error": "Magnets with a gap are untested, and on ten faces of other crystals ionisation energies were on average 0.8 eV too low in r²SCAN and 0.4 eV off in HSE06, and up to 1.7 and 1.1 too low."}, "notes": ["The slab was started in the crystal's magnetic order, and no other was tried at the face.", "The band edges are the crystal's own, and leave out the face's states in the gap.", "The moments are sizes, for each element's outermost atoms, however deep those lie. Each is within a sphere whose radius is about 0.4 of its atom's shortest bond, so a change in that bond at the face changes the value by that alone.", "The cut isn't flat, but goes round some atoms.", "The slab's atoms weren't shaken in DFT, so any distortion that orders the orbitals at the face may have been missed. In our tests with a U on six faces whose ions have a choice of orbitals, shaking lowered two surface energies, by 12 and 23%.", "The slab is bare and stoichiometric. A learned potential (PET-OMat) chose its cut and starting positions, from which r²SCAN relaxed it, with its middle held. A reconstruction may have been missed.", "The remaining notes are on the crystal's structure and ground state.", "A real form can lie above another if it is made at high pressure or temperature. DFT can also misrank two forms, as r²SCAN puts rutile above anatase, and hcp Co above bcc.", "r²SCAN can choose the wrong magnetic order, or give one to a crystal that really has none."], "caution": "Some of these results are doubtful; see the notes after them.", "structure": {"cell": {"a": 5.048, "b": 5.821, "c": 9.402, "alpha": 99.44, "beta": 97.53, "gamma": 97.27}, "sites": [["Cu", "2i", 0.2177, 0.3502, 0.4957], ["Cu", "2i", 0.2317, 0.3524, 0.9886], ["V", "2i", 0.2117, 0.7628, 0.802], ["V", "2i", 0.3342, 0.8317, 0.2818], ["O", "2i", 0.0558, 0.189, 0.1187], ["O", "2i", 0.0848, 0.6786, 0.1496], ["O", "2i", 0.1141, 0.6198, 0.6221], ["O", "2i", 0.2275, 0.044, 0.3914], ["O", "2i", 0.3995, 0.0427, 0.8083], ["O", "2i", 0.41, 0.5986, 0.8963], ["O", "2i", 0.4534, 0.6354, 0.38]], "relaxed_in": "r²SCAN", "starting_structure": "a measured one from the Crystallography Open Database", "slab": {"atoms": 66, "thickness_A": 27.5, "surface_cell": {"a": 5.05, "b": 5.82, "gamma": 97.3}}}, "values": {"surface_energy_J_per_m2": 0.72, "ionisation_energy_eV": 6.81, "electron_affinity_eV": 5.54, "ionisation_energy_hse06_eV": 7.78, "electron_affinity_hse06_eV": 4.38, "gap_at_face_eV": 0.72, "empty_surface_states_below_conduction_bottom_eV": 0.55, "tensile_surface_stress_averaged_over_directions_N_per_m": -1.4, "outer_atoms_move_out_from_slab_middle_A": {"Cu": -1.03}, "moment_within_spheres_of_topmost_atoms_μB": {"Cu": 0.56}, "their_moment_within_spheres_in_the_crystal_μB": {"Cu": 0.65}}, "ground_state": {"method": "r²SCAN", "program": "dft", "energy_above_hull_meV_per_atom": 6, "magnetic_order": "antiferromagnetic"}, "notes_on_the_results": {"notes": ["Relaxing forms new Cu–O bonds of 1.84 Å in place of severed ones.", "It moves Cu atoms by up to 1.1 Å, so the values are of a face that has rearranged, and may no longer end as it was cut.", "The cut breaks 13.7 Cu–O (1.89 to 1.98 Å) bonds per nm², besides 6.9 Cu–O (2.57 Å) contacts, for the two new faces together.", "Another cut of this face gives 0.64 J/m².", "The remaining notes are on the crystal's structure and ground state.", "The crystal lies 6 meV per atom above another structure of this formula, a measured one (COD 9009357) in space group C2/c.", "Without a U, the gap in r²SCAN of a compound with moments on an open d shell can be several times too narrow."]}, "run_times": {"this_property": ["The learned potential PET-OMat, first guess at the structure, which DFT may not use (22 atoms): 12 s on 4 vCPUs (AMD EPYC).", "The learned potential PET-OMat, screening and relaxations of candidate slabs, 4 runs: from 2.5 min (at most 96 atoms, 1 face) to 9.6 min (at most 96 atoms, 15 faces) on 16 vCPUs, summing to 20 min.", "r²SCAN relaxation in a fixed cell, 8 runs (spin-polarised, cell with vacuum): from 66 s (44 atoms, 12 k-points, 6 steps) to 4.1 min (110 atoms, 6 k-points, 7 steps) on 16 vCPUs (AMD EPYC), summing to 15 min.", "r²SCAN single point, 15 runs (spin-polarised): from 22 s (22 atoms, 54 k-points) to 2.9 min (110 atoms, 9 k-points, cell with vacuum) on 16 vCPUs (AMD EPYC), summing to 18 min.", "r²SCAN single point with band energies, 5 runs (spin-polarised): from 16 s (22 atoms, 32 k-points, bands at 1 k-point) to 5.6 min (110 atoms, 9 k-points, bands at 17 k-points, cell with vacuum) on 16 vCPUs (AMD EPYC), summing to 18 min.", "HSE06 single point with band energies (22 atoms, 32 k-points, bands at 3 k-points, spin-polarised): 2.0 min on 16 vCPUs (AMD EPYC).", "HSE06 single point, unfinished (66 atoms, 4 k-points, spin-polarised, cell with vacuum): 5.0 h on 16 vCPUs (AMD EPYC).", "HSE06 single point, 3 runs (44 atoms, spin-polarised, cell with vacuum): from 35 min (6 k-points) to 44 min (12 k-points) on 16 vCPUs (AMD EPYC), summing to 2.0 h.", "Together these used 132 vCPU-hours.", "These runs were for 4 cuts of its faces together."]}}